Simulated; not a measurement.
{"formula": "Tl3NbSe4", "space_group": "Pmn2_1", "property": "relaxed structure and formation energy", "method": {"name": "r²SCAN+rVV10", "program": "our DFT code"}, "notes": ["The values with spin–orbit coupling rest on a further run, with no atom moved. All the others leave it out. In our tests on six compounds, our DFT code and VASP differed by 0.01 eV per atom on average in the coupling's effect on the formation energy.", "The hull is built from a list of measured and predicted phases of these elements, in the same method. Most of those were relaxed by a learned potential and then loosely by DFT, which in a few left the potential's cell as it was.", "In our tests the cohesive energies of 22 transition metals missed by 0.4 eV per atom on average, and a compound carries its elements' errors in proportion.", "Without spin–orbit coupling, which lowers free atoms of Tl, Pb, Bi and Po, the cohesive energy is too high.", "A label such as Tl1 counts that element's sites, in the structure's order.", "The formation energy is relative to hcp Tl, bcc Nb and trigonal Se.", "The gap in r²SCAN+rVV10 is typically 20 to 30% too narrow, by our tests."], "values": {"formation_energy_eV_per_atom": -0.596, "energy_above_hull_meV_per_atom": 81, "cohesive_energy_eV_per_atom": 3.68, "band_gap_eV": 1.54, "gap_is_direct": false, "least_direct_gap_eV": 1.65, "density_g_per_cm3": 6.24, "volume_Å3_per_atom": 34.01, "magnetic_order": "none", "formation_energy_with_spin_orbit_eV_per_atom": -0.546, "band_gap_with_spin_orbit_eV": 1.47, "least_direct_gap_with_spin_orbit_eV": 1.57, "dimensions_of_bonding": 3, "is_polar": true, "nearest_neighbours_Å": {"Nb–Se": 2.39, "Tl–Se": 2.96}, "neighbours": {"Tl1": "5 Se at 3.10 to 3.39 Å", "Tl2": "5 Se at 2.96 to 3.49 Å and 1 Tl at 3.37 Å", "Nb": "4 Se (1 at 2.39, 1 at 2.41 and 2 at 2.42 Å) [NbSe₄ tetrahedron, angles 104 to 117°]", "Se1": "1 Nb at 2.39 Å and 4 Tl (1 at 3.16, 1 at 3.39 and 2 at 3.49 Å)", "Se2": "1 Nb at 2.41 Å and 3 Tl (2 at 2.96 and 1 at 3.10 Å)", "Se3": "1 Nb at 2.42 Å and 4 Tl at 3.16 to 3.36 Å"}, "shortest_distances_of_other_pairs_Å": {"Tl–Nb": 3.87}, "lowest_mixture_of_other_formulas": [{"formula": "Tl5Se3", "space_group": "P4/n", "share_of_atoms": 0.48, "formation_energy_eV_per_atom": -0.415, "structure_is_from": "the Materials Project"}, {"formula": "TlNb3Se6", "space_group": "P6_3/mcm", "share_of_atoms": 0.35, "formation_energy_eV_per_atom": -0.963, "structure_is_by_analogy": true}, {"formula": "Tl4Nb2Se11", "space_group": "P-1", "share_of_atoms": 0.17, "formation_energy_eV_per_atom": -0.571, "structure_is_from": "the Materials Project"}], "energy_above_that_mixture_meV_per_atom": 38}, "structure": {"cell": {"a": 8.841, "b": 9.65, "c": 6.378}, "sites": [["Tl", "2a", 0, 0.0994, 0], ["Tl", "4b", 0.1906, 0.3388, 0.494], ["Nb", "2a", 0, 0.782, 0.6067], ["Se", "2a", 0, 0.023, 0.5188], ["Se", "2a", 0, 0.778, 0.985], ["Se", "4b", 0.2333, 0.6666, 0.5099]], "relaxed_in": "r²SCAN+rVV10", "before_relaxation": {"source": "a calculated one from the Alexandria database", "space_group": "Pmn2_1", "cell": {"a": 9.294, "b": 9.691, "c": 6.615}, "sites": [["Tl", "2a", 0, 0.1069, 0], ["Tl", "4b", 0.2013, 0.3378, 0.4869], ["Nb", "2a", 0, 0.7922, 0.6242], ["Se", "2a", 0, 0.0339, 0.5355], ["Se", "2a", 0, 0.7859, 0.992], ["Se", "4b", 0.2216, 0.6763, 0.5229]]}}, "notes_on_the_results": {"notes": ["DFT reaches this structure both by itself and after a learned potential has taken the relaxation's first steps. No distortion of lower symmetry was looked for, except any that an order of spins or orbitals brings, so the crystal may be unstable against one.", "Through its 5 Se, each Tl shares edges with 4 Tl and 1 Nb, and corners with 6 Tl (Tl–Se–Tl 58 to 156°) and 3 Nb. Through its 4 Se, Nb shares edges with 3 Tl, and corners with 9 Tl.", "The crystal lies 81 meV per atom above another structure of this formula, one from the Materials Project in space group I-43m. That structure has a formation energy of −0.677 eV per atom and 30.3 Å³ per atom, and is listed with 8 atoms in its primitive cell. On its own mesh of k-points, that structure's gap is 2.2 eV in r²SCAN+rVV10. The Materials Project or the COD lists a sample in that space group.", "No moments survive from a start with parallel spins.", "The band gap is indirect, from the zone-boundary point k = (0.5, 0, 0.5) to Γ. The least direct gap lies at Γ. Here k is in the reciprocal axes of the conventional cell."], "on_the_method": {"known_error": "On compounds with a large volume per atom in our tests, it missed measured formation enthalpies by 0.06 eV per atom and volumes by 1.7% on average. Its competing phases and elements may have used any of our builds. Put on one zero, their energies agreed within 0.13 meV per atom in nine of ten, but about one magnetic run in fifty ended in another state."}}, "run_times": {"relaxation_and_ground_state": ["The learned potential PET-MAD, first guess at the structure, which DFT may not use (16 atoms): 28 s on 4 vCPUs (Intel Xeon).", "Our DFT code, r²SCAN+rVV10 single point, 3 runs (16 atoms): from 16 s (12 k-points) to 35 s (16 k-points, spin-polarised) on 4 vCPUs (Intel Xeon), summing to 85 s.", "Our DFT code, r²SCAN+rVV10 relaxation, 2 runs (16 atoms): 24 s (16 k-points, 9 steps) and 24 s (72 k-points, 2 steps) on 16 vCPUs (Intel Xeon).", "Our DFT code, r²SCAN+rVV10 relaxation, 2 runs (16 atoms, 12 k-points, 5 steps): 35 to 36 s each on 4 vCPUs (Intel Xeon).", "Our DFT code, r²SCAN+rVV10 single point with band energies, 2 runs (16 atoms, 24 k-points): 20 s (bands at 15 k-points) and 41 s (bands at 58 k-points) on 16 vCPUs (Intel Xeon).", "Our DFT code, r²SCAN+rVV10+SOC single point with band energies (16 atoms, 12 k-points, bands at 13 k-points): 53 s on 16 vCPUs (Intel Xeon).", "Together these used 55 vCPU-minutes."]}}